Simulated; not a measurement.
{"formula": "Sc2PdZn16", "space_group": "R3m", "property": "relaxed structure and formation energy", "method": {"name": "r²SCAN", "program": "dft", "known_error": "On alloys and other crystals with few anions or none in our tests, it missed measured formation enthalpies by 0.05 eV per atom and volumes by 1.5% on average. Its competing phases and elements may have used any of our builds. Put on one zero, their energies agreed within 0.13 meV per atom in nine of ten, but about one magnetic run in fifty ended in another state."}, "notes": ["A learned potential took the relaxation's first steps, and DFT finished it. No distortion of lower symmetry was looked for, except any that an order of spins or orbitals brings, so the crystal may be unstable against one.", "The hull is built from a list of measured and predicted phases of these elements, in the same method. Most of those were relaxed by a learned potential and then loosely by DFT, which in a few left the potential's cell as it was.", "In our tests the cohesive energies of 22 transition metals missed by 0.4 eV per atom on average, and a compound carries its elements' errors in proportion.", "The states at the Fermi level are averaged over about 0.1 eV.", "A label such as Sc1 counts that element's sites, in the structure's order.", "The formation energy is relative to hcp Sc (ferromagnetic in r²SCAN, unlike the real metal; the moments lower that metal by about 40 meV per Sc atom), fcc Pd (ferromagnetic in r²SCAN, unlike the real metal; the moments lower that metal by about 10 meV per Pd atom) and hcp Zn.", "Our list of phases has no other structure of this formula, so none was compared."], "values": {"formation_energy_eV_per_atom": -0.264, "energy_above_hull_meV_per_atom": 8, "cohesive_energy_eV_per_atom": 2.14, "band_gap_eV": 0.0, "states_at_fermi_level_per_eV_per_atom": 0.34, "unenhanced_sommerfeld_coefficient_mJ_per_K2_per_mol_of_atoms": 0.8, "density_g_per_cm3": 7.29, "volume_Å3_per_atom": 14.9, "magnetic_order": "none", "dimensions_of_bonding": 3, "is_polar": true, "nearest_neighbours_Å": {"Zn–Zn": 2.48, "Pd–Zn": 2.61, "Sc–Zn": 2.96, "Sc–Pd": 3.02}, "neighbours": {"Sc1": "19 Zn at 2.96 to 3.34 Å", "Sc2": "1 Pd at 3.02 Å and 18 Zn at 3.07 to 3.42 Å", "Pd": "13 Zn at 2.61 to 2.88 Å and 1 Sc at 3.02 Å", "Zn1": "1 Pd at 2.61 Å, 12 Zn (3 at 2.65, 3 at 2.80 and 6 at 2.94 Å) and 1 Sc at 2.96 Å", "Zn2": "8 Zn at 2.48 to 2.69 Å, 1 Pd at 2.79 Å and 3 Sc (1 at 3.13, 1 at 3.21 and 1 at 3.42 Å)", "Zn3": "9 Zn at 2.52 to 2.65 Å, 1 Pd at 2.66 Å and 2 Sc at 3.29 and 3.34 Å [icosahedron]", "Zn4": "9 Zn at 2.48 to 2.80 Å and 3 Sc (1 at 3.11, 1 at 3.29 and 1 at 3.34 Å) [distorted icosahedron]", "Zn5": "9 Zn at 2.52 to 2.94 Å, 1 Pd at 2.88 Å and 2 Sc at 3.07 and 3.08 Å"}, "lowest_mixture_of_other_formulas": [{"formula": "Sc3Zn17", "space_group": "Im-3", "share_of_atoms": 0.495, "formation_energy_eV_per_atom": -0.263, "structure_is_from": "the Materials Project"}, {"formula": "Sc2Zn17", "space_group": "R-3m", "share_of_atoms": 0.294, "formation_energy_eV_per_atom": -0.212, "structure_is_by_analogy": true}, {"formula": "PdZn3", "space_group": "I4/mmm", "share_of_atoms": 0.21, "formation_energy_eV_per_atom": -0.376, "structure_is_from": "the Materials Project"}], "energy_above_that_mixture_meV_per_atom": 8}, "structure": {"cell": {"a": 8.731, "c": 12.862}, "sites": [["Sc", "3a", 0, 0, 0], ["Sc", "3a", 0, 0, 0.3323], ["Pd", "3a", 0, 0, 0.5673], ["Zn", "3a", 0, 0, 0.7701], ["Zn", "9b", 0.1637, 0.8363, 0.1485], ["Zn", "9b", 0.1659, 0.8341, 0.4975], ["Zn", "9b", 0.1736, 0.8264, 0.8463], ["Zn", "18c", 0.0354, 0.3681, 0.3302]], "relaxed_in": "r²SCAN", "before_relaxation": {"source": "a calculated one from the Alexandria database", "space_group": "R3m", "cell": {"a": 8.849, "c": 13.048}, "sites": [["Sc", "3a", 0, 0, 0], ["Sc", "3a", 0, 0, 0.3333], ["Pd", "3a", 0, 0, 0.5664], ["Zn", "3a", 0, 0, 0.7698], ["Zn", "9b", 0.1642, 0.8358, 0.1468], ["Zn", "9b", 0.1663, 0.8337, 0.4977], ["Zn", "9b", 0.1754, 0.8246, 0.8474], ["Zn", "18c", 0.035, 0.3677, 0.3301]]}}, "notes_on_the_results": {"notes": ["No lower state came from starting with parallel or opposed spins."]}, "run_times": {"relaxation_and_ground_state": ["The learned potential PET-MAD, first guess at the structure, which DFT may not use (19 atoms): 12 s on 4 vCPUs (Intel Xeon).", "r²SCAN single point, 7 runs (19 atoms): from 18 s (128 k-points, light settings) to 49 s (112 k-points, spin-polarised, light settings) on 4 vCPUs (AMD EPYC), summing to 3.8 min.", "r²SCAN single point, 5 runs: from 16 s (19 atoms, 400 k-points) to 44 s (38 atoms, 64 k-points, spin-polarised, light settings) on 16 vCPUs (AMD EPYC), summing to 2.5 min.", "r²SCAN relaxation (19 atoms, 175 k-points, 5 steps): 19 s on 16 vCPUs (AMD EPYC).", "r²SCAN single point with band energies (19 atoms, 175 k-points, bands at 98 k-points): 22 s on 16 vCPUs (AMD EPYC).", "Together these used 67 vCPU-minutes."]}}